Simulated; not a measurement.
{"formula": "Sr3Mg4Sn4", "space_group": "Immm", "property": "plasma frequency and Fermi velocity", "method": {"name": "r²SCAN", "program": "The DFT code and BoltzTraP2 26.3.1", "known_error": "In our tests on 28 metals, its plasma frequencies missed the measured ones by 13% in the median and were mostly too high, most of all in the magnets Fe and FeSn, at 1.7 and 2.6 times the measured."}, "notes": ["BoltzTraP2 interpolated the bands from 6336 irreducible k-points. The sums over the Fermi surface are at 300 K, without spin–orbit coupling. The plasma frequency is Drude's, unscreened. All electrons are taken to have one mean free path λ, which isn't calculated. Correlations that make electrons heavier are left out."], "caution": "Some of these results are doubtful; see the notes after them.", "structure": {"cell": {"a": 4.917, "b": 7.83, "c": 16.22}, "sites": [["Sr", "2a", 0, 0, 0], ["Sr", "4j", 0.5, 0, 0.381], ["Mg", "8l", 0, 0.3023, 0.3284], ["Sn", "4h", 0, 0.1888, 0.5], ["Sn", "4i", 0, 0, 0.2182]], "relaxed_in": "r²SCAN", "starting_structure": "a calculated one from the Alexandria database"}, "values": {"plasma_frequency_eV": 1.45, "rms_fermi_velocity_1e5_m_per_s": 4.16, "resistivity_times_mean_free_path_1e-16_ohm_m2": 105, "lowest_plasma_frequency_eV": 0.68, "highest_plasma_frequency_eV": 2.04, "resistivity_times_mean_free_path_along_best_axis_1e-16_ohm_m2": 61.4, "resistivity_times_mean_free_path_along_worst_axis_1e-16_ohm_m2": 344}, "ground_state": {"method": "r²SCAN", "program": "dft", "energy_above_hull_meV_per_atom": 0, "magnetic_order": "none"}, "notes_on_the_results": {"notes": ["The plasma frequency is 2.04 eV along a, 1.30 along b and 0.68 along c, with a root mean square of 1.45. On their own k-mesh, these sums have 0.13 states per eV and atom at the Fermi level.", "The resistivity times λ is 61.4 × 10⁻¹⁶ Ω m² along a, 108 along b and 344 along c, with a harmonic mean of 105.", "In this method it has few carriers, whose number rests on a slight overlap of the bands, so these figures are only rough."]}, "run_times": {"this_property": ["r²SCAN single point with band energies, 13 runs (11 atoms, 135 k-points): from 11 s (bands at 51 k-points) to 91 s (bands at 2,189 k-points) on 16 vCPUs (AMD EPYC), summing to 8.1 min.", "BoltzTraP2, band interpolation and Boltzmann transport, 5 runs (11 atoms): from 2 s (4 bands, 51 irreducible k-points) to 23 s (5 bands, 2,189 irreducible k-points) on 4 vCPUs (Intel Xeon), summing to 36 s.", "BoltzTraP2, band interpolation and Boltzmann transport (11 atoms, 5 bands, 6,336 irreducible k-points): 2.2 min on 32 vCPUs (Intel Xeon).", "Together these used 3.4 vCPU-hours."]}}